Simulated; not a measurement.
{"formula": "Y2Co7", "space_group": "R-3m", "property": "pair of antisites", "of": {"defect": "Co and Y on each other's sites", "charge": 0}, "method": {"name": "r²SCAN supercell, relaxed in a fixed cell", "program": "dft", "known_error": "It wasn't checked against measurement; in our tests larger cells changed it by up to 0.52 eV, and may change it by more where the two atoms aren't neighbours or leave their sites."}, "notes": ["Those differ slightly, which adds to the error of any difference between the runs, and can by itself fail a check.", "An element's sites are numbered in the order in which the structure lists them.", "The remaining notes are on the crystal's structure and ground state.", "r²SCAN puts the magnetic metals Cr, Fe and Co too low in energy beside many of their compounds, so one that has been made can seem unstable, most of all where that element is among its competing phases.", "r²SCAN can give a metal moments that are too large, or that the real one lacks, and can choose the wrong order."], "values": {"energy_to_exchange_two_nearby_atoms_eV": null}, "structure": {"cell": {"a": 5.018, "c": 35.619}, "sites": [["Y", "6c", 0, 0, 0.3504], ["Y", "6c", 0, 0, 0.4481], ["Co", "3a", 0, 0, 0], ["Co", "6c", 0, 0, 0.1145], ["Co", "6c", 0, 0, 0.2234], ["Co", "9d", 0.5, 0, 0.5], ["Co", "18h", 0.1615, 0.8385, 0.9416]], "relaxed_in": "r²SCAN", "starting_structure": "a calculated one from the Materials Project"}, "ground_state": {"method": "r²SCAN", "program": "dft", "energy_above_hull_meV_per_atom": 35, "magnetic_order": "ferromagnetic"}, "notes_on_the_results": {"notes": ["Its energy isn't settled. The crystal itself has a lower form, into which the defect lets it relax. With both atoms back on their own sites, the supercell of 72 atoms relaxes to 4 meV per atom under the crystal, or 0.28 eV in all. There Co has moved furthest, by 0.21 Å, and to within 0.1 Å the space group is Cm. In a metal, so small a gain may come from the sampling of k-points. A pair that lies 1.02 eV above the cheapest fails a check. The crystal itself has a lower form, into which the defect lets it relax. With both atoms back on their own sites, the supercell of 72 atoms relaxes to 4 meV per atom under the crystal, or 0.29 eV in all. There Y has moved furthest, by 0.08 Å, and to within 0.1 Å the space group is C2/m. In a metal, so small a gain may come from the sampling of k-points. In a supercell of 72 atoms that repeats every 10.0 Å, the calculation gave 2.06 eV for the exchange of Co2–Y1 (4.52 Å). The swap is set against the supercell relaxed without it, which lies 0.28 eV under the undistorted crystal. The cell's net moment changed by +0.38 μB. A lone swap's energy in this crystal may be very different, so nothing here counts as a value. A learned potential (PET-OMat) gave DFT its first guess. Co5–Y2 (3.21 Å) doesn't count, since on relaxing one of the two atoms goes back to its own site."]}, "run_times": {"this_property": ["The learned potential PET-OMat, relaxations of a supercell with an antisite pair, 2 runs (72 atoms): 67 s (5 defect positions) and 1.8 min (13 defect positions) on 16 vCPUs (AMD EPYC).", "r²SCAN relaxation in a fixed cell, 17 runs (72 atoms, 16 k-points, spin-polarised): from 2.8 min (8 steps) to 31 min (20 steps) on 16 vCPUs, summing to 2.9 h.", "r²SCAN relaxation in a fixed cell, 2 runs (72 atoms, 16 k-points, spin-polarised, 7 steps): 11 to 18 s each on one H100 GPU.", "r²SCAN single point, 7 runs (72 atoms, spin-polarised): from 7 s (16 k-points) to 35 s (196 k-points) on one H100 GPU, summing to 82 s.", "r²SCAN single point, 9 runs (spin-polarised): from 41 s (18 atoms, 784 k-points) to 14 min (72 atoms, 16 k-points) on 16 vCPUs, summing to 36 min.", "r²SCAN single point (18 atoms, 64 k-points, spin-polarised): 14 s on 4 vCPUs (AMD EPYC).", "r²SCAN single point, 3 runs (72 atoms, 196 k-points, spin-polarised): 10 min each on 32 vCPUs (AMD EPYC), summing to 31 min.", "r²SCAN single point (72 atoms, 16 k-points, spin-polarised): 21 min on 32 vCPUs (AMD EPYC).", "r²SCAN single point (72 atoms, 16 k-points, spin-polarised): 17 min on 16 vCPUs (AMD EPYC).", "r²SCAN single point (72 atoms, 16 k-points, spin-polarised): 52 s on one H100 GPU.", "Together these used 89 vCPU-hours and 2.7 min of an H100.", "Its runs, timed or not, include those on the perfect crystal."]}}